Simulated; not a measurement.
{"formula": "ZnRhF5", "space_group": "C2/c", "property": "point defect", "of": {"defect": "Dy on Zn's site"}, "method": {"name": "HSE06 supercell at one k-point, with the atoms held where r²SCAN left them after a search in PBEsol, and corrected for its size, with the 4f electrons of Dy held in the core, as many as Dy³⁺ has", "program": "VASP 6.6.1, with our DFT code for the band gap and the permittivities, and pydefect 0.10.1 for the correction", "known_error": "This sort of defect wasn't checked systematically, but donors' levels deeper than 0.1 eV were 0.3 eV from measured ones on average, and anion vacancies' 0.5 eV; any level at which the 4f shell of Dy gains or loses an electron is missing, and so is any charge that needs one."}, "notes": ["Charges from +1 to −1 were calculated, in a supercell of 70 atoms whose images lie 9.7 Å apart. There, at one mean-value k-point, away from Γ, VASP relaxed ten defect structures with PBEsol, and then, with r²SCAN, the best at each charge that the defect held. A relaxation stops, often at its first step in the second functional, once it is predicted to gain under 4 meV more in the first or 8 meV in the second, and that gain is counted. One that runs out of steps may have up to 50 meV left. The size correction (after Kumagai and Oba) uses a static permittivity of 5.1 to 12.5 by axis.", "Only the nearest neighbours are listed, so longer bonds may be left out.", "In such a compound of Rh, HSE06's gap may be too wide as well as too narrow, and the levels' depths err with it.", "The remaining notes are on the crystal's structure and ground state.", "In our tests on compounds of Rh, Ir, Pd, Pt or Au with oxygen or a halogen, the gap in r²SCAN was typically 30 to 50% narrower than HSE06's, which may itself be too wide."], "caution": "Some of these results are doubtful; see the notes after them.", "values": {"host_band_gap_eV": 3.23, "stable_charges": [1, 0], "further_charges_may_be_stable": true, "transition_levels": [{"charges": "+1/0", "above_valence_band_eV": 2.52, "below_conduction_band_eV": 0.71}]}, "structure": {"cell": {"a": 8.333, "b": 6.293, "c": 7.351, "beta": 114.21}, "sites": [["Zn", "4e", 0, 0.4811, 0.25], ["Rh", "4a", 0, 0, 0], ["F", "4e", 0, 0.1179, 0.25], ["F", "8f", -0.035, 0.3059, 0.5337], ["F", "8f", 0.2482, 0.5662, 0.8546]], "relaxed_in": "r²SCAN", "starting_structure": "a calculated one from the Alexandria database"}, "ground_state": {"method": "r²SCAN", "program": "our DFT code", "energy_above_hull_meV_per_atom": 71, "magnetic_order": "none"}, "notes_on_the_results": {"notes": ["VASP then ran HSE06 on two of the defect's structures and on the perfect cell, with the atoms held. Those are the states that were stable in r²SCAN or might become so, and the hybrid hasn't tested any other charge. The valence-band top is the perfect cell's highest level, moved by r²SCAN's step from its k-point to the true top, and the gap of 3.2 eV is HSE06's by our DFT code.", "As the Fermi level rises through the gap, the defect's charge goes from +1 to 0. (+1/0) lies 2.52 eV above the valence-band top and 0.71 eV below the conduction-band bottom. No negative state was found to be stable in the gap (but no starting structure put a second electron into the first one's distortion).", "Counting from the valence-band top, the study from r²SCAN's energies, in the same gap, has (+1/0) at 2.04 eV. That study's energy at a charge of 0 isn't plain r²SCAN's, whose self-interaction tends to spread a carrier. The trapped electron's energy is taken from its orbital, as calculated in the same structure without that carrier.", "At a charge of +1, it has 7 F at 2.11 to 2.38 Å, where Zn had 7 F at 1.91 to 2.48 Å. At a charge of 0, with one unpaired electron and 79% of the atoms' spin on one Rh, it has 7 F at 2.12 to 2.41 Å, where Zn had 6 F at 1.91 to 2.48 Å.", "At a charge of 0, HSE06 leaves a force of 1.0 eV/Å, net of any in the perfect cell, on an atom, so that state might gain up to some tenths of an eV by relaxing. With self-interaction taken out, the study in r²SCAN traps an electron 1.19 eV from the conduction-band bottom, at a charge of 0. Methods can differ by half an eV or more on such a carrier, even on one structure.", "The 4f electrons of Dy are held in the core, so any band edge, level or trapping that they would bring is left out. At a charge of −1 the extra electrons spread widely from each of the search's usual starting structures that settled in PBEsol, whose conduction band lies too low. So four distorted starting structures were relaxed again at a k-point where that band lies 0.23 eV higher. None gave a settled structure with those electrons localised in the gap. A DX centre isn't ruled out.", "The remaining notes are on the crystal's structure and ground state.", "The crystal's relaxation moved far from the starting structure."]}, "run_times": {"this_property": ["Our DFT code, r²SCAN single point (14 atoms, 63 k-points): 5 s on 4 vCPUs (AMD EPYC).", "Our DFT code, HSE06 single point with band energies (14 atoms, 98 k-points, bands at 2 k-points): 72 s on 16 vCPUs (Intel Xeon).", "Our DFT code, r²SCAN single point with band energies (14 atoms, 128 k-points, bands at 4 k-points): 7 s on 4 vCPUs (AMD EPYC).", "Our DFT code, r²SCAN DFPT Γ-point phonons, permittivity and Born charges with their ground state (14 atoms, 147 k-points, further k-points of its own for the field's response): 86 s on 16 vCPUs (Intel Xeon).", "pydefect, finite-size charge corrections, 18 runs: 2 to 4 s each on 4 vCPUs, summing to 48 s.", "Its runs, timed or not, include those on the perfect crystal, and the semilocal search for the defect's structures."]}}